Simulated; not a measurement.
{"formula": "MgIrIn4", "space_group": "Pmma", "property": "orbital make-up of the electronic states", "method": {"name": "r²SCAN, with Löwdin's projections of the states", "program": "our DFT code", "known_error": "In our tests on 61 crystals, our DFT code and VASP agreed within 0.05 eV on a centre and 1 point on a share nine times in ten, but another choice of orbitals often changes a share by 10 to 60% of itself, and typically moves a centre by 0.1 eV, or by 0.3 for an early metal's d and 0.7 for a metal's p."}, "notes": ["Our DFT code projects the states on free atoms' orbitals, made orthogonal by Löwdin's method, and our own script averages over energy, so counts and shares are approximate.", "A shell's centre is the mean energy of the middle 80% of its filled states, over all its element's atoms, and its marks are the means around their 10% and 90% points. Its count includes its share of the bonds, so a formally empty shell has one too.", "Energies are from the Fermi level, and states are counted down to −12 eV, or −17 for In 5s and In 5p. A shell may have gaps between its marks, so its centre is a mean and needn't be a level. Weight in a distant band can pull a mark far out, and the centre too.", "Densities of states are of both spins, and are converged to about 5%, except beside narrow peaks and in dips. Those at the Fermi level are averaged over about 0.1 eV, so beside a steep edge they take in its tail.", "The rest of the states lies in shells that aren't named, such as most elements' outer s, or in no orbital, as between the atoms. Most metals' empty p shells aren't projected on, so their neighbours' counts and shares take in part of that weight.", "These states are calculated without spin–orbit coupling, which would split In 5p and Ir 5d."], "values": {"filled_shells": {"Ir 5d": {"electrons_per_atom": 8.2, "centre_eV": -2.82, "lower_mark_eV": -4.5, "upper_mark_eV": -1.3}, "In 5s": {"electrons_per_atom": 1.1, "centre_eV": -5.8, "lower_mark_eV": -9.1, "upper_mark_eV": -2.1}, "In 5p": {"electrons_per_atom": 2.2, "centre_eV": -3.5, "lower_mark_eV": -7.7, "upper_mark_eV": -0.7}}, "states_at_the_fermi_level_per_eV_per_atom": 0.3, "mean_states_per_eV_per_atom_in_ranges_from_the_fermi_level": {"−1.5 to 0 eV": 0.41, "−0.3 to 0 eV": 0.3, "0 to 0.3 eV": 0.26, "0 to 1.5 eV": 0.34}, "shares_at_the_fermi_level_percent": {"In 5p": 50, "Ir 5d": 19, "In 5s": 11, "the rest": 20}, "states_at_the_fermi_level_per_eV_per_atom_of_its_element": {"Ir 5d": 0.35, "In 5s": 0.05, "In 5p": 0.22}}, "structure": {"cell": {"a": 8.92, "b": 4.164, "c": 7.2}, "sites": [["Mg", "2e", 0.25, 0, 0.4318], ["Ir", "2e", 0.25, 0, 0.8025], ["In", "2a", 0, 0, 0], ["In", "2f", 0.25, 0.5, 0.0898], ["In", "4j", 0.0657, 0.5, 0.6826]], "relaxed_in": "r²SCAN", "starting_structure": "a guess, made by putting other elements into another crystal's structure, and relaxing or resizing it with learned potentials"}, "ground_state": {"method": "r²SCAN", "program": "our DFT code", "energy_above_hull_meV_per_atom": 28, "magnetic_order": "none"}, "notes_on_the_results": {"notes": ["Within 1.5 eV of the Fermi level the density of states, per eV and atom and averaged over about 0.1 eV, is highest (0.52) at −1.45 eV. Within 1.5 eV of the Fermi level it is lowest (0.25) at +0.25 eV.", "The remaining notes are on the crystal's structure and ground state.", "The crystal lies 28 meV per atom above another structure of this formula, one from OQMD in space group I4/mcm."]}, "run_times": {"this_property": ["Our DFT code, r²SCAN single point with density of states (12 atoms, 180 k-points, 1,152-point k-mesh for the density of states): 19 s on 16 vCPUs (AMD EPYC)."]}}